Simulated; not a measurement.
{"formula": "CaNbO2N", "space_group": "Pmc2_1", "property": "band gap", "method": {"name": "HSE06, without phonons or spin–orbit coupling, but for the values that name the coupling", "program": "dft", "known_error": "In our tests on 25 oxides of early transition metals to which it gave 2 to 4 eV, HSE06 missed the measured gap, mostly an edge of absorption, by 0.4 eV on average, and was usually too wide."}, "notes": ["HSE06's band edges were sought on its k-mesh, at points where the ground state's bands lie at or near their edges, and where its own levels pointed to a narrower gap. So a place that symmetry doesn't fix is usually taken from those bands, and is only rough.", "Coordinates of k are in the reciprocal axes of the conventional cell."], "structure": {"cell": {"a": 7.794, "b": 5.575, "c": 5.719}, "sites": [["Ca", "2a", 0, 0.2376, 0], ["Ca", "2b", 0.5, 0.2525, 0.0872], ["Nb", "4c", 0.2547, 0.2632, 0.5567], ["O", "2a", 0, 0.3345, 0.5433], ["O", "2b", 0.5, 0.1537, 0.4954], ["O", "4c", 0.2035, 0.039, 0.222], ["N", "4c", 0.2965, 0.4602, 0.8126]], "relaxed_in": "r²SCAN", "starting_structure": "a calculated one from the Open Quantum Materials Database"}, "values": {"band_gap_eV": 2.77, "gap_type": "indirect", "valence_top_at": "zone-boundary point k = (0, 0.5, 0)", "conduction_bottom_at": "Γ", "least_direct_gap_eV": 2.98, "least_direct_gap_at": "near k = (0, 0.08, 0)", "band_gap_with_spin_orbit_eV": 2.76}, "measured": ["Measured on CaNbO2N (alloy, Pnma): band gap 2.1 eV (optical absorption edge).", "Measured on CaNbO2N (Pnma): optical gap 1.9 eV (powder, diffuse reflectance onset)."], "ground_state": {"method": "r²SCAN", "program": "dft", "energy_above_hull_meV_per_atom": 2, "band_gap_eV": 2.07, "magnetic_order": "none"}, "notes_on_the_results": {"notes": ["The gap with spin–orbit coupling is HSE06's, less the 0.01 eV that the coupling takes from the gap in r²SCAN on this structure."]}, "run_times": {"this_property": ["HSE06 single point with band energies (20 atoms, 32 k-points, bands at 2 k-points): 47 s on 16 vCPUs (AMD EPYC).", "r²SCAN+SOC single point with band energies (20 atoms, 36 k-points, with a search for the band edges over many further k-points): 72 s on 16 vCPUs (AMD EPYC).", "Together these used 32 vCPU-minutes.", "Of these, the runs added for a study of the band edges with spin–orbit coupling (methods run: r²SCAN+SOC) used 19 vCPU-minutes.", "A calculation may also rest on runs that weren't added for it."]}}